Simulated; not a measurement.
{"formula": "Cs2LiNiBr6", "space_group": "P-3m1", "property": "Bader charges", "method": {"name": "r²SCAN+U+rVV10 (U = 2.4 eV on Ni), with Bader's analysis of the density", "program": "our DFT code", "known_error": "In our tests on over 100 crystals, our DFT code's and VASP's mean charges of an element differed by 0.01 e in the median, and by about 0.3 e at most, in perchlorates, where our DFT code's match a calculation with all the electrons."}, "notes": ["A Bader charge is not an oxidation state: in a salt it's usually smaller, and in an alloy it also counts how the atoms share the space.", "Our own script averages the atoms' charges, and gives any maximum of the density on a bond between two like atoms of a non-metal or metalloid to those atoms.", "Electrons between the atoms, as in an electride, count as an atom's unless the density has a maximum there.", "The remaining notes are on the crystal's structure and ground state.", "r²SCAN+U+rVV10 can choose the wrong magnetic order, or give one to a crystal that really has none."], "caution": "The crystal's structure or ground state is in some doubt; see the notes after the results.", "values": {"mean_charges_e": {"Cs": 0.85, "Li": 0.9, "Ni": 0.99, "Br": -0.6}, "mean_basin_volumes_Å3": {"Cs": 36.4, "Li": 3.6, "Ni": 10.7, "Br": 34.9}}, "structure": {"cell": {"a": 7.34, "c": 6.355}, "sites": [["Cs", "2d", "1/3", "2/3", 0.2468], ["Li", "1a", 0, 0, 0], ["Ni", "1b", 0, 0, 0.5], ["Br", "6i", 0.1613, 0.8387, 0.7308]], "relaxed_in": "r²SCAN+U+rVV10 (U = 2.4 eV on Ni)", "starting_structure": "a calculated one from the Alexandria database"}, "ground_state": {"method": "r²SCAN+U+rVV10", "program": "our DFT code", "energy_above_hull_meV_per_atom": 50, "magnetic_order": "ferromagnetic", "kind_of_order_is_decided_in_this_method": false}, "notes_on_the_results": {"notes": ["The remaining notes are on the crystal's structure and ground state.", "The magnetic order is undecided, since the lowest states are too close to rank with confidence.", "The crystal comes out as a metal with its U, which suits insulators: a U favours moments, and an order of charges or orbitals that would open a gap can be missed."]}, "run_times": {"this_property": ["Our DFT code, r²SCAN+U+rVV10 single point with Bader charges (10 atoms, 384 k-points, spin-polarised): 42 s on 16 vCPUs (Intel Xeon)."]}}